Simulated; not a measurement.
{"formula": "YNiSb", "space_group": "F-43m", "property": "an insulator's quasiparticle gap, with spin–orbit coupling", "method": {"name": "G₀W₀ with spin–orbit coupling, starting from the crystal as relaxed in r²SCAN", "program": "dft", "run_in": "G₀W₀ with spin–orbit coupling", "as_run": ["G₀W₀ from r²SCAN, by the DFT code, on the structure that r²SCAN relaxed in the DFT code, with the screening's full dependence on frequency and without phonons. Each band edge is then moved as spin–orbit coupling moves it in r²SCAN."], "by_quantity": ["band gap, least direct gap: G₀W₀ from r²SCAN, plus r²SCAN's shift by spin–orbit coupling"], "in_general": "One step of many-body perturbation theory corrects the band edges, usually r²SCAN's. With elements beyond Ni, each then moves as spin–orbit coupling moves it in r²SCAN. Excitons and phonons are left out. On 23 heavy-atom crystals it missed measured gaps by 0.2 eV on average and 0.9 at worst, mostly too wide. Beyond those, CsF's was 0.8 too narrow. Those tests extrapolated the basis, where this calculation takes the DFT code's correction for it, and their errors needn't hold where compact d or f levels form a band edge. The DFT code calculates the quasiparticle levels, and r²SCAN's with and without the coupling. Our own scripts extrapolate the first in k-points, apply the DFT code's correction for the incomplete basis, interpolate them onto the crystal's denser bands, and add the coupling's effect.", "caveats": ["No parameter was fitted to measurement, but r²SCAN is G₀W₀'s usual start here because it came nearest to measured gaps in tests, which may have included this crystal."]}, "notes": ["G₀W₀ from r²SCAN, by the DFT code, on the structure that r²SCAN relaxed in the DFT code, with the screening's full dependence on frequency and without phonons. Each band edge is then moved as spin–orbit coupling moves it in r²SCAN."], "caution": "Some of these results are doubtful; see the notes after them.", "values": {"band_gap_by_G₀W₀_plus_r²SCAN's_shift_by_spin–orbit_coupling_in_eV": 0.53, "least_direct_gap_by_G₀W₀_plus_r²SCAN's_shift_by_spin–orbit_coupling_in_eV": 1.28, "excess_of_the_least_direct_gap_over_the_band_gap_by_G₀W₀_plus_r²SCAN's_shift_by_spin–orbit_coupling_in_eV": 0.75}, "structure": {"cell": {"a": 6.33}, "sites": [["Y", "4a", 0, 0, 0], ["Ni", "4c", 0.25, 0.25, 0.25], ["Sb", "4b", 0.5, 0.5, 0.5]], "relaxed_in": "r²SCAN", "starting_structure": "a measured one from the Crystallography Open Database"}, "notes_on_the_results": {"notes": ["Band gap in G₀W₀, with spin–orbit coupling: 0.53 eV, indirect, from Γ to X. The least direct gap is 1.28 eV, at Γ. Without the coupling the band gap is 0.57 eV. The steps and the error that follow are of that gap.", "In r²SCAN, G₀W₀'s two edge states lie 0.40 eV apart. The quasiparticles' weights Z are 0.77 at the top and 0.71 at the bottom.", "Convergence: 343 k-points, with the screening and the empty bands cut off at 100 eV, give an unconverged 0.95 eV between the final edge states. Extrapolating the mesh, from 128 and 343 points, changes that by 0.00 eV. The DFT code's own correction for the incomplete basis, taken from two further runs on that finer mesh, one without it and one with it and with the program's own choice of bands and screening cutoff, changes those states' separation by −0.38 eV. An edge lies between the mesh's points, where the correction is interpolated. The numerical error is about ±0.25 eV, mostly from the basis. That error's share from the basis isn't measured for this crystal, but is taken as 40% of the correction, and at least 0.25 eV.", "The compact d levels of Ni converge very slowly with the basis in GW, so where they form a band edge, the gap rests on the DFT code's correction for that basis, and may be off by a few tenths of an eV. If the gap lies between d levels of Ni, it is among the least sure in GW, and two starts can differ by over 0.5 eV."], "on_the_method": {"caveats": ["The compact d levels of Ni converge very slowly with the basis in GW, so where they form a band edge, the gap rests on the DFT code's correction for that basis, and may be off by a few tenths of an eV.", "An edge lies between the mesh's points, where the correction is interpolated. The numerical error is about ±0.25 eV, mostly from the basis. That error's share from the basis isn't measured for this crystal, but is taken as 40% of the correction, and at least 0.25 eV."], "uncertainty_of_the_calculation": {"band gap": "0.25 eV"}}}, "run_times": {"this_calculation": ["G₀W₀@r²SCAN quasiparticle energies with their ground state, 2 runs (3 atoms, 166 bands, 100 eV screening cutoff): 42 s (128 k-points) and 2.6 min (7×7×7 k-mesh) on 4 vCPUs (AMD EPYC).", "G₀W₀@r²SCAN quasiparticle energies without the basis correction, with their ground state (3 atoms, 7×7×7 k-mesh, 166 bands, 100 eV screening cutoff): 56 s on 4 vCPUs (Intel Xeon).", "G₀W₀@r²SCAN quasiparticle energies with the basis correction, with their ground state (3 atoms, 7×7×7 k-mesh, 121 bands, 100 eV screening cutoff): 43 s on 4 vCPUs (Intel Xeon).", "r²SCAN single point with band energies, 2 runs (3 atoms, 7×7×7 k-mesh): 2 s (bands at 3 k-points) and 4 s (bands at 24 k-points) on 4 vCPUs.", "r²SCAN+SOC single point with band energies (3 atoms, 6×6×6 k-mesh, with a search for the band edges over many further k-points): 23 s on 4 vCPUs (Intel Xeon).", "Together these used 22 vCPU-minutes."]}}